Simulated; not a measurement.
{"formula": "Sr2MgCu6Zn", "space_group": "C2/m", "property": "relaxed structure and formation energy", "method": {"name": "r²SCAN", "program": "dft", "known_error": "On alloys and other crystals with few anions or none in our tests, it missed measured formation enthalpies by 0.05 eV per atom and volumes by 1.5% on average. Its competing phases and elements may have used any of our builds. Put on one zero, their energies agreed within 0.13 meV per atom in nine of ten, but about one magnetic run in fifty ended in another state."}, "notes": ["A learned potential took the relaxation's first steps, and DFT finished it. No distortion of lower symmetry was looked for, except any that an order of spins or orbitals brings, so the crystal may be unstable against one.", "The hull is built from a list of measured and predicted phases of these elements, in the same method. Most of those were relaxed by a learned potential and then loosely by DFT, which in a few left the potential's cell as it was.", "In our tests the cohesive energies of 22 transition metals missed by 0.4 eV per atom on average, and a compound carries its elements' errors in proportion.", "The states at the Fermi level are averaged over about 0.1 eV.", "A label such as Cu1 counts that element's sites, in the structure's order.", "The formation energy is relative to fcc Sr (ferromagnetic in r²SCAN, unlike the real metal; the moments lower that metal by about 8 meV per Sr atom), hcp Mg, fcc Cu and hcp Zn.", "Our list of phases has no other structure of this formula, so none was compared."], "values": {"formation_energy_eV_per_atom": -0.037, "energy_above_hull_meV_per_atom": 85, "cohesive_energy_eV_per_atom": 3.05, "band_gap_eV": 0.0, "states_at_fermi_level_per_eV_per_atom": 0.42, "unenhanced_sommerfeld_coefficient_mJ_per_K2_per_mol_of_atoms": 0.99, "density_g_per_cm3": 5.42, "volume_Å3_per_atom": 19.8, "magnetic_order": "none", "dimensions_of_bonding": 3, "is_polar": false, "nearest_neighbours_Å": {"Cu–Cu": 2.42, "Cu–Zn": 2.45, "Mg–Cu": 2.58, "Sr–Cu": 3.22}, "neighbours": {"Sr": "11 Cu at 3.22 to 3.63 Å, 2 Zn at 3.37 Å, 2 Mg at 3.48 Å and 2 Sr at 4.15 Å", "Mg": "6 Cu (4 at 2.58 and 2 at 2.79 Å) and 4 Sr at 3.48 Å", "Cu1": "6 Cu (2 at 2.42, 2 at 2.43 and 2 at 2.77 Å), 1 Zn at 2.76 Å, 1 Mg at 2.79 Å and 3 Sr (2 at 3.22 and 1 at 3.29 Å)", "Cu2": "4 Cu at 2.42 to 2.50 Å, 1 Zn at 2.45 Å, 1 Mg at 2.58 Å and 4 Sr at 3.22 to 3.63 Å", "Zn": "6 Cu (4 at 2.45 and 2 at 2.76 Å) and 4 Sr at 3.37 Å"}, "lowest_mixture_of_other_formulas": [{"formula": "SrCu2Zn", "space_group": "R-3m", "share_of_atoms": 0.4, "formation_energy_eV_per_atom": -0.161, "structure_is_from": "OQMD"}, {"formula": "MgCu2", "space_group": "Fd-3m", "share_of_atoms": 0.3, "formation_energy_eV_per_atom": -0.126, "structure_is_from": "the Materials Project"}, {"formula": "SrCu3", "space_group": "R-3m", "share_of_atoms": 0.2, "formation_energy_eV_per_atom": -0.062, "structure_is_from": "OQMD"}, {"formula": "SrCu", "space_group": "P6_3/mmc", "share_of_atoms": 0.1, "formation_energy_eV_per_atom": -0.076, "structure_is_from": "the Materials Project"}], "energy_above_that_mixture_meV_per_atom": 85}, "structure": {"cell": {"a": 12.535, "b": 4.962, "c": 8.663, "beta": 132.7}, "sites": [["Sr", "4i", 0.2405, 0, 0.7988], ["Mg", "2a", 0, 0, 0], ["Cu", "4i", 0.2491, 0, 0.4274], ["Cu", "8j", 0.0337, 0.2516, 0.2915], ["Zn", "2d", 0, 0.5, 0.5]], "relaxed_in": "r²SCAN", "before_relaxation": {"source": "a calculated one from the Alexandria database", "space_group": "C2/m", "cell": {"a": 12.694, "b": 4.965, "c": 8.797, "beta": 132.76}, "sites": [["Sr", "4i", 0.2417, 0, 0.7997], ["Mg", "2a", 0, 0, 0], ["Cu", "4i", 0.2491, 0, 0.4273], ["Cu", "8j", 0.0297, 0.2515, 0.2861], ["Zn", "2d", 0, 0.5, 0.5]]}}, "notes_on_the_results": {"notes": ["No lower state came from starting with parallel spins."]}, "run_times": {"relaxation_and_ground_state": ["The learned potential PET-MAD, first guess at the structure, which DFT may not use (10 atoms): 14 s on 4 vCPUs (AMD EPYC).", "r²SCAN single point, 2 runs (10 atoms): 19 s (160 k-points, light settings) and 24 s (45 k-points, spin-polarised) on 4 vCPUs (Intel Xeon).", "r²SCAN single point, 3 runs (10 atoms): from 7 s to 12 s (both of those: 160 k-points, spin-polarised, light settings) on 16 vCPUs, summing to 27 s.", "r²SCAN relaxation (10 atoms, 240 k-points, 5 steps): 14 s on 16 vCPUs (Intel Xeon).", "r²SCAN single point with band energies (10 atoms, 240 k-points, bands at 315 k-points): 13 s on 16 vCPUs (AMD EPYC).", "Together these used 18 vCPU-minutes."]}}